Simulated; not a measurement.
{"reaction": "Mo(nPr)F5 → MoF5 + nPr", "what": "Loss of nPr from pentafluoro(propyl)molybdenum as a radical, in the gas", "ligands": {"nPr": "propyl"}, "about": "Each species is calculated as one uncharged molecule in vacuum, in its lowest form found, whatever its form in a real solid, liquid or vapour. Molecules are chosen to fill series, and some have never been made.", "series": ["Loss of X from MoF5X as a radical, in the gas"], "method": {"program": "The DFT code, in Gaussian basis sets, with all electrons and scalar relativity (X2C).", "structures": "Shapes, conformers and spins were searched with the learned potential OrbMol-v2. The lowest few of each spin were then relaxed in PBE0-D3(BJ), which also gave the harmonic vibrations. That used x2c-TZVPPall on C and H, and the energies' basis on other atoms.", "energies": "Single points on those structures, each with a search for lower electronic states, in x2c-TZVPPall (quadruple zeta from K on) with added diffuse functions, and with no counterpoise correction. Open shells are unrestricted, and so is a singlet where that lowers it. Each species has the spin that is lowest in ωB97M-V, which is the main method. ωB97M(2) is a double hybrid. Its second-order term can fail badly for a partly filled d shell, above all in the first row.", "CCSD(T)": "On restricted Hartree–Fock orbitals, in x2c-TZVPPall, plus MP2's change on going to x2c-QZVPPall with added diffuse functions. Hf to Hg instead have cc-pwCVTZ-PP and cc-pwCVQZ-PP, with core potentials. The valence is correlated, with any shells just under it, and the rest is frozen. It isn't extrapolated to a complete basis.", "thermal_terms": "An ideal gas at 1 bar, of rigid rotors with PBE0-D3(BJ)'s unscaled harmonic vibrations. The entropy of modes under about 100 cm⁻¹ is damped by Grimme's formula. Only one conformer counts, so entropies and free energies of floppy molecules are rough. All the methods share these terms, and the spin–orbit shift.", "charges_and_bond_orders": "Intrinsic charges and spin populations come from the DFT code's own form of intrinsic atomic orbitals, and bond orders are Wiberg–Mayer indices in similar orbitals.", "spin_orbit_coupling": "Its shift is that of self-consistent two-component PBE0, in a triple-zeta basis with spin–orbit core potentials on heavy atoms. A light degenerate radical has its first-order lowering instead, and a free F, Cl or Br atom has its hydride's shift plus that lowering (an atom's from the DFT code's built-in PBE atom)."}, "check_against_measurements": "On 30 measured transition metals' bond enthalpies (nearly all to F, Cl or methyl, and none of them to Zr or Hf), ωB97M-V is off by a mean of 18 kJ/mol (4.8%), and passes the marks that were set beforehand. Its changes between like molecules are 23% off, and 47 of the 49 clear ones have the right sign. The other methods' mean errors are PBE0-D3(BJ) 3.7%, r²SCAN-D4 6.2%, ωB97M(2) 5.3%, CCSD(T) 3.8% on 25. CCSD(T)'s leaves out 1 case with a free Cu atom or opposed spins, withheld by a rule made after this check showed that such values can be far off.", "check_of_the_search": "Of 139 random reactions that were searched again, with 2.5 times the effort and other random starts, 0 of 263 species and 2 of 32 saddles came out over 4 kJ/mol lower. The largest fall in a barrier was 41 kJ/mol (13%). The reaction enthalpies moved by a mean of 0.1 kJ/mol (0.04%). That leaves out 1 whose repeat hadn't ended.", "products_less_reactants": {"enthalpy_at_298_K_kJ_per_mol": {"ωB97M-V": 100.2, "PBE0-D3(BJ)": 104.0, "r²SCAN-D4": 123.7, "ωB97M(2)": 114.6, "CCSD(T)": 118.8}, "agreement": "The 5 values agree on its sign. They span 24 kJ/mol, or 23% of ωB97M-V's.", "its_parts_kJ_per_mol": {"ωB97M-V electronic energy": 115.7, "spin–orbit shift": -1.0, "PBE0-D3(BJ) zero-point energy": -19.3, "heating to 298 K": 4.8}, "PBE0-D3(BJ)_entropy_at_298_K_J_per_mol_K": 206, "ωB97M-V_Gibbs_energy_at_1_bar_kJ_per_mol": {"298 K": 39, "500 K": -3, "700 K": -45}, "D3(BJ)_dispersion's_part_of_PBE0's_value_kJ_per_mol": 13.9}, "the_broken_bond_in_PBE0-D3(BJ)": {"ligand": "nPr", "distances_Å": {"Mo–C": 2.135}, "bond_order": 0.86, "relaxed_force_constant_N_per_m": 178, "ligand's_intrinsic_charge_e": -0.03, "ligand's_Bader_charge_e": -0.02, "electronic_energy_to_part_the_unrelaxed_fragments_kJ_per_mol": 226, "their_relaxation_afterwards_kJ_per_mol": {"the rest": -85, "the ligand": -20}}, "ceilings_on_the_rate": {"method": "A rough ceiling, as no path was searched: the equilibrium constant, times the rate at which the two products would rejoin if every collision of hard spheres 5 Å across did so, and at most kT/h. A barrier to rejoining, a change of spin or the need to line up makes the real rate lower, perhaps by powers of ten. It's the forward rate alone, in the high-pressure limit, so a small molecule at a reactor's pressure can be far slower, and a surface far faster. The rates aren't checked against measurements, and an error of 10 kJ/mol changes one 8-fold at 300 °C. The methods share their entropies, whose error can be tenfold too, and isn't in the spread.", "200 °C": {"log10_of_the_rate_per_s": {"ωB97M-V": 9.6, "PBE0-D3(BJ)": 9.1, "r²SCAN-D4": 7.0, "ωB97M(2)": 8.0, "CCSD(T)": 7.5}, "spread_across_methods_in_powers_of_ten": 2.6, "in_ωB97M-V": {"set_by": "the products' parting", "ΔH_kJ_per_mol": 100, "log10_of_the_prefactor_of_exp(−ΔH/RT)_per_s": 20.6}}, "300 °C": {"log10_of_the_rate_per_s": {"ωB97M-V": 11.5, "PBE0-D3(BJ)": 11.1, "r²SCAN-D4": 9.3, "ωB97M(2)": 10.1, "CCSD(T)": 9.8}, "spread_across_methods_in_powers_of_ten": 2.1, "in_ωB97M-V": {"set_by": "the products' parting", "ΔH_kJ_per_mol": 99, "log10_of_the_prefactor_of_exp(−ΔH/RT)_per_s": 20.5}}, "400 °C": {"log10_of_the_rate_per_s": {"ωB97M-V": 12.8, "PBE0-D3(BJ)": 12.5, "r²SCAN-D4": 11.0, "ωB97M(2)": 11.7, "CCSD(T)": 11.3}, "spread_across_methods_in_powers_of_ten": 1.8, "in_ωB97M-V": {"set_by": "the products' parting", "ΔH_kJ_per_mol": 98, "log10_of_the_prefactor_of_exp(−ΔH/RT)_per_s": 20.4}}}, "species": [{"species": "Mo(nPr)F5", "name": "pentafluoro(propyl)molybdenum", "formula": "C3H7F5Mo", "spin": "singlet", "starts_relaxed": {"by the learned potential": 32, "by DFT, until clearly higher": 3}, "in_PBE0-D3(BJ)": {"bonds_to_the_centre": [{"ligand": "nPr", "count": 1, "distances_Å": {"Mo–C": 2.135}, "bond_order": 0.86, "relaxed_force_constant_N_per_m": 178, "ligand's_intrinsic_charge_e": -0.03}, {"ligand": "F", "count": 5, "distances_Å": {"Mo–F": 1.837}, "bond_order": 0.81, "relaxed_force_constant_N_per_m": 396, "ligand's_intrinsic_charge_e": -0.42}], "angles_degrees": {"C–Mo–F": [76, 81, 128, 131], "F–Mo–F": [80, 81, 83, 84, 93, 131, 135, 139, 142]}, "centre's_charge_e": {"intrinsic": 2.16, "Bader": 2.91}, "dipole_moment_D": 3.24, "highest_filled_level_eV": -8.92, "orbital_gap_eV": 4.39, "zero_point_energy_kJ_per_mol": 279.9, "entropy_at_298_K_J_per_mol_K": 444, "strongest_harmonic_infrared_bands_[cm⁻¹,km/mol]": [[645, 52], [705, 146], [717, 173], [726, 232], [741, 69]], "atoms_Å": "Mo 0.000 0.000 0.000; C -4.117 -1.599 0.421; C -2.968 -0.605 0.275; C -1.665 -1.335 0.044; H -3.952 -2.273 1.263; H -5.057 -1.072 0.590; H -4.227 -2.206 -0.480; H -2.901 -0.003 1.186; H -3.174 0.075 -0.552; H -1.424 -2.030 0.847; H -1.618 -1.837 -0.925; F -0.985 0.474 -1.476; F 0.895 -1.557 0.412; F 1.412 0.115 -1.166; F 0.001 1.802 0.340; F -0.295 -0.017 1.819"}}, {"species": "MoF5", "name": "molybdenum pentafluoride", "formula": "F5Mo", "spin": "doublet", "⟨S²⟩_in_ωB97M-V": 0.752, "starts_relaxed": {"by the learned potential": 16, "by DFT, until clearly higher": 6}, "in_PBE0-D3(BJ)": {"bonds_to_the_centre": [{"ligand": "F", "count": 2, "distances_Å": {"Mo–F": 1.809}, "bond_order": 0.88, "relaxed_force_constant_N_per_m": 308, "ligand's_intrinsic_charge_e": -0.41}, {"ligand": "F", "count": 2, "distances_Å": {"Mo–F": 1.863}, "bond_order": 0.75, "relaxed_force_constant_N_per_m": 431, "ligand's_intrinsic_charge_e": -0.48}, {"ligand": "F", "count": 1, "distances_Å": {"Mo–F": 1.789}, "bond_order": 0.9, "relaxed_force_constant_N_per_m": 513, "ligand's_intrinsic_charge_e": -0.38}], "angles_degrees": {"F–Mo–F": [89, 90, 91, 111, 124, 178]}, "centre's_charge_e": {"intrinsic": 2.16, "Bader": 2.9}, "centre's_intrinsic_spin_population": 0.84, "dipole_moment_D": 0.72, "highest_filled_level_eV": -8.03, "orbital_gap_eV": 3.21, "zero_point_energy_kJ_per_mol": 29.0, "entropy_at_298_K_J_per_mol_K": 363, "strongest_harmonic_infrared_bands_[cm⁻¹,km/mol]": [[218, 48], [236, 8], [660, 242], [703, 349], [776, 226]], "atoms_Å": "Mo 0.000 0.000 0.000; F -1.335 -0.711 -0.993; F 1.244 -0.888 -1.066; F 0.786 1.570 -0.342; F -1.269 0.837 1.077; F 0.437 -1.081 1.383"}}, {"species": "nPr", "name": "propyl radical", "formula": "C3H7", "smiles": "[CH2]CC", "spin": "doublet", "⟨S²⟩_in_ωB97M-V": 0.753}], "run_times": ["search over shapes, conformers and spins, with the learned potential OrbMol-v2, 3 runs (6 to 16 atoms): 18 to 109 s each on 4 vCPUs (AMD EPYC, Intel Xeon).", "PBE0-D3(BJ) relaxations and vibrations, in the DFT code (16 atoms): 431 s on 8 vCPUs (AMD EPYC).", "single points in four functionals, with PBE0's charges and bond orders, in the DFT code (16 atoms): 133 s on 8 vCPUs (AMD EPYC).", "PBE0-D3(BJ) relaxations and vibrations, in the DFT code, 2 runs (6 to 10 atoms): 15 to 1,062 s each on 4 vCPUs (AMD EPYC).", "single points in four functionals, with PBE0's charges and bond orders, in the DFT code, 2 runs (6 to 10 atoms): 35 to 83 s each on 4 vCPUs (AMD EPYC).", "PBE0 single points without and with spin–orbit coupling, in the DFT code (16 atoms): 10 s on 8 vCPUs (AMD EPYC).", "CCSD(T) in a triple-zeta basis, and MP2 in a quadruple-zeta one, in the DFT code (16 atoms): 514 s on 16 vCPUs (AMD EPYC).", "PBE0 single points without and with spin–orbit coupling, in the DFT code, 2 runs (6 to 10 atoms): 13 to 39 s each on 4 vCPUs (AMD EPYC).", "CCSD(T) in a triple-zeta basis, and MP2 in a quadruple-zeta one, in the DFT code, 2 runs (6 to 10 atoms): 22 to 428 s each on 8 vCPUs (AMD EPYC).", "PBE0-D3(BJ) single points of the two unrelaxed fragments, in the DFT code (6 atoms): 11 s on 4 vCPUs (AMD EPYC)."]}